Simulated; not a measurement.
{"formula": "HfS2", "space_group": "R-3m", "property": "point defect", "of": {"defect": "O on S's site"}, "method": {"name": "r²SCAN+rVV10 supercell at one k-point, searched from several starting structures in PBEsol, corrected for its size, and set against HSE06's band edges", "program": "VASP 6.6.1, with our DFT code for the band edges and the permittivity, and pydefect 0.10.1 for the correction", "known_error": "This sort of defect wasn't checked systematically, but donors' levels deeper than 0.1 eV were 0.4 eV from measured ones on average, and anion vacancies' 0.6 eV; formation energies were 0.5 eV off for Schottky and Frenkel pairs, nearly all in halides, and a like calculation of neutral oxygen vacancies was 0.8 eV off."}, "notes": ["Charges from +2 to −2 were calculated, in a supercell of 48 atoms whose images lie 10.3 Å apart. There, at one mean-value k-point, away from Γ, VASP relaxed 15 defect structures with PBEsol, and then, with r²SCAN+rVV10, the best at each charge that the defect held. A relaxation stops, often at its first step in the second functional, once it is predicted to gain under 4 meV more in the first or 8 meV in the second, and that gain is counted. One that runs out of steps may have up to 50 meV left. The size correction (after Kumagai and Oba) uses a static permittivity of 5 to 36 by axis.", "O₂ is taken as no richer than at 1000 K and 1 bar, and all else is at 0 K.", "An electron that might trap itself beside it wasn't sought. Only the nearest neighbours are listed, so longer bonds may be left out.", "The remaining notes are on the crystal's structure and ground state.", "The gap in r²SCAN+rVV10 is typically 20 to 30% too narrow, by our tests."], "caution": "Some of these results are doubtful; see the notes after them.", "structure": {"cell": {"a": 3.633, "c": 18.021}, "sites": [["Hf", "3a", 0, 0, 0], ["S", "6c", 0, 0, 0.2536]], "relaxed_in": "r²SCAN+rVV10", "starting_structure": "a calculated one from the Alexandria database"}, "values": {"host_band_gap_eV": 1.78, "stable_charges": [0], "transition_levels": [], "formation_energy_with_fermi_level_at_valence_band_top_eV": {"0": 0.57}, "formation_energy_with_fermi_level_in_mid_gap_eV": 0.57, "growth_for_these_energies": {"favours_the_defect": "most", "chemical_potentials_from_elements_at_0_K_eV": {"O": -3.34, "S": -0.17}, "in_equilibrium_with": ["solid HfOS from the Materials Project"]}}, "ground_state": {"method": "r²SCAN+rVV10", "program": "our DFT code", "energy_above_hull_meV_per_atom": 7, "magnetic_order": "none"}, "notes_on_the_results": {"notes": ["Aligned by the mean electrostatic potential, HSE06's valence-band top lies 0.31 eV below r²SCAN+rVV10's, and its conduction-band bottom 0.19 eV above r²SCAN+rVV10's, whose gap is 1.28 eV with the supercell's settings. These values leave out spin–orbit coupling, which hardly changes the ground state's gap. Unless it is said below, a deep level stays put while those edges move, so its depth changes by that edge's shift.", "The defect is neutral at every Fermi level, with no level in the gap.", "At a charge of 0, it has 3 Hf at 2.09 Å, where S had 3 Hf at 2.54 Å, and lies 0.8 Å off the site.", "With the Fermi level at the valence-band top, the formation energy is 2.06 eV at a charge of +2. By these runs that charge is never stable, and in a larger cell the defect may not keep it.", "The remaining notes are on the crystal's structure and ground state.", "The crystal lies 7 meV per atom above another structure of this formula, in space group P-3m1."]}, "run_times": {"this_property": ["Our DFT code, r²SCAN single point, 2 runs (3 atoms): 3 s (196 k-points) and 4 s (500 k-points) on 4 vCPUs (AMD EPYC).", "Our DFT code, r²SCAN single point with band energies, 3 runs (3 atoms): from 5 s (196 k-points, bands at 16 k-points) to 6 s (196 k-points, bands at 99 k-points) on 4 vCPUs (AMD EPYC), summing to 16 s.", "Our DFT code, HSE06 single point with band energies (3 atoms, 256 k-points, bands at 3 k-points): 31 s on 16 vCPUs (AMD EPYC).", "Our DFT code, r²SCAN DFPT Γ-point phonons, permittivity and Born charges with their ground state (3 atoms, 242 k-points, further k-points of its own for the field's response): 21 s on 4 vCPUs (AMD EPYC).", "pydefect, finite-size charge corrections, 18 runs: 2 to 3 s each on 4 vCPUs, summing to 43 s.", "Its runs, timed or not, include those on the perfect crystal, and any on an element, but not those behind its hull of competing phases."]}}